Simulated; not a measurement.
{"formula": "LaAgGa", "space_group": "Pmma", "property": "optical response and colour of a metal", "method": {"name": "r²SCAN", "program": "dft", "known_error": "In our tests on 21 metals, its reflectance near 633 nm missed the measured one by 4 percentage points in the median, but by 19 to 28 in copper, TiN and AuAl₂, and in an earlier test by 38 in VN."}, "notes": ["The spectrum is that of independent particles, without local fields or spin–orbit coupling. The free electrons' damping isn't calculated, but taken as 0.1 eV. The transitions between bands are smeared by 0.1 eV, and their lifetimes, which would smooth peaks and dips, are left out.", "A reflectance is a flat surface's at normal incidence, and the colour is that of its mirror reflection in daylight. They and ε are means over polarisations. The film is free-standing and has that mean ε, and the sunlight is AM1.5G. The sphere is far smaller than the wavelength, and a value for a range is a mean over photon energy. The dip is the lowest clear local minimum from 390 to 750 nm, and its place is only rough.", "r²SCAN puts the filled d bands of Ag too high, so any transitions from them begin too low, in a true metal by some tenths of an eV. r²SCAN misplaces the f levels of La, so the transitions from or to them are unreliable.", "The lowest plasmon is taken as the first energy at which ε₁ rises through zero with an ε₂ under 2, or under 5 if that zero is sharp. The strongest peak of energy loss can lie far higher. Over 8 eV ε₁ often grazes zero, so the plasmon can be many eV wide, and another zero could have counted. Its energy hasn't been tested against measurement."], "caution": "The crystal's structure or ground state is in some doubt; see the notes after the results.", "values": {"unscreened_plasma_energy_of_free_electrons_eV": 3.67, "least_unscreened_plasma_energy_over_polarisations_eV": 2.98, "polarisation_of_plasmon_and_onset": "along a", "lowest_plasmon_eV": 11.76, "interband_onset_eV": null, "reflectance_percent": {"450 nm": 48, "550 nm": 51, "633 nm": 48, "650 nm": 49}, "permittivity_at_633_nm": {"ε1": 0.43, "ε2": 15}, "dip_in_reflectance": {"wavelength_nm": 620, "reflectance_percent": 47}, "interband_ε2": {"0.5 eV": 47, "0.75 eV": 33, "1 eV": 23, "1.25 eV": 22, "1.5 eV": 19, "2 eV": 15, "3 eV": 8.7, "5 eV": 7.3}, "colour_CIELAB": {"L*": 76, "a*": -4, "b*": 2, "C*": 5}, "sunlight_absorbed_by_an_opaque_piece_percent": 45, "daylight_through_a_10_nm_film_percent": 28, "width_of_hyperbolic_range_eV": 0.0, "absorption_of_a_small_sphere_in_water_um2_per_um3": {"400 to 700 nm": 20, "700 to 1350 nm": 7.4}, "mean_interband_ε2_from_800_to_2500_nm": 27}, "structure": {"cell": {"a": 4.339, "b": 4.156, "c": 8.235}, "sites": [["La", "2e", 0.25, 0, 0.2337], ["Ag", "2f", 0.25, 0.5, 0.5997], ["Ga", "2f", 0.25, 0.5, 0.9218]], "relaxed_in": "r²SCAN", "starting_structure": "a calculated one from the Alexandria database"}, "ground_state": {"method": "r²SCAN", "program": "dft", "energy_above_hull_meV_per_atom": 50, "magnetic_order": "none"}, "notes_on_the_results": {"notes": ["The free electrons' plasma energy is 3.67 eV (4.2 along a, 3.7 along b and 3.0 along c). The plasmon is given for light polarised along a, where the crystal conducts best. That polarisation's ε₁ first rises through zero at 1.98 eV, but with an ε₂ of 15 that is too damped to count as a plasmon. The lowest zero that is sharp, or has little loss, is the plasmon at 11.76 eV.", "For light polarised along a, the ε₂ of the transitions between bands is already over 1 at 0.3 eV, the lowest energy that is looked at, so no onset is given. A clear window, in which it stays under 1 just above the plasmon, is looked for only where the plasmon lies under 5 eV.", "At 633 nm, by axis, ε is −0.76 + 14i along a, 2.4 + 12i along b and −0.37 + 17i along c. Depending on the polarisation, it reflects 49% along a, 42% along b and 51% along c, a contrast of 9 points.", "The absorption of a small sphere of it in water has no strong, clear peak between 0.5 and 5 eV, but rises to 63 μm² per μm³ by 5 eV. The sphere's plasmon needs ε₁ near −3.5 and a small ε₂.", "From 2.72 eV to 5.14 eV, ε₁ is negative for one polarisation and positive for another, and that is the widest of several such stretches. But to count as hyperbolic it has to be larger in size than ε₂ in both, and no such range is 0.05 eV wide. Within that stretch it comes nearest at 3.28 eV, where ε is −3.9 + 6.2i along a, 0.52 + 9.3i along b and 1.9 + 8.7i along c.", "The remaining notes are on the crystal's structure and ground state.", "The crystal lies 50 meV per atom above another structure of this formula, one built by analogy with a form of CeAgGa, in space group Imm2."]}, "run_times": {"this_property": ["r²SCAN single point with independent-particle optics (6 atoms, 392 k-points, 196-point k-mesh for the optics, 110 bands, k·p interpolation between the k-points): 1.7 min on 4 vCPUs (Intel Xeon)."]}}